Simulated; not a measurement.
{"formula": "NaAc2WO6", "space_group": "R-3", "property": "relaxed structure and formation energy", "method": {"name": "r²SCAN+U (U = 3 eV on W)", "program": "dft", "known_error": "On oxides and halides with a U in our tests, it missed measured formation enthalpies by 0.03 eV per atom and volumes by 1% on average."}, "notes": ["A learned potential took the relaxation's first steps, and DFT finished it. No distortion of lower symmetry was looked for, except any that an order of spins or orbitals brings, so the crystal may be unstable against one.", "The values with spin–orbit coupling rest on a further run, with no atom moved and the spins started along c. All the others leave it out.", "The hull is built from a list of measured and predicted phases of these elements, in the same method. Most of those were relaxed by a learned potential and then loosely by DFT, which in a few left the potential's cell as it was.", "The energies of the metals with a U, and of O₂, F₂ and Cl₂, each have a shift that is fitted to measured formation enthalpies.", "Through its 6 O, Na shares faces with 2 Ac, edges with 6 Ac, and corners with 6 W. Through its 9 O, Ac shares faces with 1 Na and 1 W, edges with 3 Na, 6 Ac and 3 W, and corners with 6 Ac. Through its 6 O, W shares faces with 2 Ac, edges with 6 Ac, and corners with 6 Na.", "The formation energy is relative to bcc Na, fcc Ac, W's fitted energy and O₂'s fitted energy.", "Our list of phases has no other structure of this formula, so none was compared.", "Actinium has no stable isotope, so this crystal is radioactive.", "The formation energy isn't corrected for spin–orbit coupling.", "The gap in r²SCAN+U may be too narrow, but a U on Mo or W can also open a gap in a crystal that is really a metal.", "The magnetic orders were compared without spin–orbit coupling, which is strong on W, and can change which is lowest.", "r²SCAN+U can choose the wrong magnetic order, or give one to a crystal that really has none.", "A U can give moments to a compound with one d electron that really has none, as it does the metal SrVO₃, and VO₂, whose ions really pair."], "caution": "Some of these results are doubtful; see the notes after them.", "structure": {"cell": {"a": 5.966, "c": 13.671}, "sites": [["Na", "3a", 0, 0, 0], ["Ac", "6c", 0, 0, 0.2518], ["W", "3b", 0, 0, 0.5], ["O", "18f", 0.0285, 0.4295, 0.2458]], "relaxed_in": "r²SCAN+U (U = 3 eV on W)", "before_relaxation": {"source": "a calculated one from the Alexandria database", "space_group": "R-3", "cell": {"a": 6.053, "c": 13.884}, "sites": [["Na", "3a", 0, 0, 0], ["Ac", "6c", 0, 0, 0.2545], ["W", "3b", 0, 0, 0.5], ["O", "18f", 0.0327, 0.4233, 0.2473]]}}, "values": {"formation_energy_eV_per_atom": -3.022, "energy_above_hull_meV_per_atom": 0, "band_gap_eV": 1.78, "gap_is_direct": false, "least_direct_gap_eV": 1.89, "density_g_per_cm3": 8.95, "volume_Å3_per_atom": 14.05, "magnetic_order": "ferromagnetic", "kind_of_order_is_decided_in_this_method": true, "net_moment_μB_per_formula_unit": 1.0, "band_gap_with_spin_orbit_eV": 1.75, "dimensions_of_bonding": 3, "is_polar": false, "nearest_neighbours_Å": {"W–O": 1.98, "Na–O": 2.28, "Ac–O": 2.48}, "neighbours": {"Na": "6 O at 2.28 Å [NaO₆ octahedron, angles 85 to 95°]", "Ac": "9 O (3 at 2.48, 3 at 2.84 and 3 at 2.96 Å) [3 more O at 3.49 Å]", "W": "6 O at 1.98 Å [WO₆ octahedron]", "O": "1 W at 1.98 Å, 1 Na at 2.28 Å and 3 Ac (1 at 2.48, 1 at 2.84 and 1 at 2.96 Å)"}, "shortest_distances_of_other_pairs_Å": {"Ac–W": 3.39, "Na–Ac": 3.44}, "lowest_mixture_of_other_formulas": [{"formula": "Ac2WO6", "space_group": "P2_12_12_1", "share_of_atoms": 0.525, "formation_energy_eV_per_atom": -3.266, "structure_is_by_analogy": true}, {"formula": "Na4WO5", "space_group": "P-1", "share_of_atoms": 0.25, "formation_energy_eV_per_atom": -2.156, "structure_is_from": "the Materials Project"}, {"formula": "Ac2O3", "space_group": "P-3m1", "share_of_atoms": 0.208, "formation_energy_eV_per_atom": -3.688, "structure_is_from": "the Materials Project"}, {"formula": "W", "share_of_atoms": 0.017}], "energy_above_that_mixture_meV_per_atom": 0}, "notes_on_the_results": {"notes": ["The lowest calculated mixture of competing phases rests on the fitted energy of W, with which that metal's compounds are usually off by 0.1 eV for each of its atoms, and seldom by over 0.3. Alloys and other metal-rich compounds of W are left out in r²SCAN+U, and one of them might lower the mixture.", "Occupations of the d shells' natural orbitals, out of 1 for each spin, with U = 3 eV on W: W, majority 0.94, 0.38 × 2, 0.28 × 2 and minority 0.37 × 2, 0.26 × 2, 0.22.", "The electrons with a U may settle in several states, and this is the lowest that a search found in this cell.", "The band gap is indirect, from a point near k = (0.34, −0.19, 1.5) to the zone-boundary point k = (0.5, 0, 0.5). Both edges of the gap belong to the majority spin. The least direct gap within one spin lies at the zone-boundary point k = (0.5, 0, 0.5). Here k is in the reciprocal axes of the conventional cell."]}, "run_times": {"relaxation_and_ground_state": ["The learned potential PET-MAD, first guess at the structure, which DFT may not use (10 atoms): 11 s on 4 vCPUs (AMD EPYC).", "r²SCAN+U single point, 7 runs: from 12 s (10 atoms, 4×4×4 k-mesh, light settings) to 49 s (20 atoms, 32 k-points, spin-polarised, light settings) on 4 vCPUs (Intel Xeon), summing to 2.8 min.", "r²SCAN+U single point, 7 runs (spin-polarised): from 30 s (10 atoms, 7×7×7 k-mesh) to 14 min (40 atoms, 128 k-points) on 16 vCPUs (Intel Xeon), summing to 20 min.", "r²SCAN+U search for the lowest filling of the orbitals, 2 runs (10 atoms, 3×3×3 k-mesh, spin-polarised, light settings): 6 s to 1.9 min each on 4 vCPUs (Intel Xeon).", "r²SCAN+U relaxation (10 atoms, 4×4×4 k-mesh, spin-polarised, 8 steps): 2.8 min on 4 vCPUs (Intel Xeon).", "r²SCAN+U single point with band energies, 3 runs (10 atoms, 8×8×8 k-mesh, spin-polarised): from 29 s (bands at 19 k-points) to 46 s (bands at 48 k-points) on 16 vCPUs (Intel Xeon), summing to 2.0 min.", "r²SCAN+U single point with band energies (10 atoms, 50 k-points, bands at 13 k-points, spin-polarised): 28 s on 4 vCPUs (Intel Xeon).", "r²SCAN+U+SOC single point with band energies (10 atoms, 50 k-points, bands at 13 k-points): 20 s on 16 vCPUs (AMD EPYC).", "Together these used 6.4 vCPU-hours."]}}